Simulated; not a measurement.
{"formula": "Ba2Ce3S8", "space_group": "C2/m", "property": "orbital make-up of the electronic states", "method": {"name": "r²SCAN+rVV10, with Löwdin's projections of the states", "program": "our DFT code", "known_error": "In our tests on 61 crystals, our DFT code and VASP agreed within 0.05 eV on a centre and 1 point on a share nine times in ten, but another choice of orbitals often changes a share by 10 to 60% of itself, and typically moves a centre by 0.1 eV, or by 0.3 for an early metal's d and 0.7 for a metal's p."}, "notes": ["Our DFT code projects the states on free atoms' orbitals, made orthogonal by Löwdin's method, and our own script averages over energy, so counts and shares are approximate.", "A shell's centre is the mean energy of the middle 80% of its filled states, over all its element's atoms, and its marks are the means around their 10% and 90% points. Its count includes its share of the bonds, so a formally empty shell has one too.", "Energies are from the valence-band top, and states are counted down to −12 eV, or −17 for Ba 5p, Ce 5d and S 3p. A shell may have gaps between its marks, so its centre is a mean and needn't be a level. Weight in a distant band can pull a mark far out, and the centre too.", "The shares of the highest filled and the lowest empty state are means over any states that are degenerate with them. Those within 0.3 eV can differ, since a flatter band nearby can outweigh that state.", "The rest of the states lies in shells that aren't named, such as most elements' outer s, or in no orbital, as between the atoms. Most metals' empty p shells aren't projected on, so their neighbours' counts and shares take in part of that weight.", "The empty d shell of Ba is projected on for the shares, and not for the counts.", "The d shells of Ba and Ce are wide enough to take in part of the neighbours' states, so their weight in the filled states can be too high.", "These states are calculated without spin–orbit coupling, which would split Ba 5p and Ce 4f.", "The remaining notes are on the crystal's structure and ground state.", "r²SCAN leaves the 4f electron of trivalent Ce at the Fermi level, which can make an insulator a metal. A partly filled 4f shell has several states in r²SCAN, and a calculation can end in one that is up to 0.1 eV per atom above the lowest.", "The gap in r²SCAN+rVV10 is typically 20 to 30% too narrow, by our tests."], "caution": "The crystal's structure or ground state is in some doubt; see the notes after the results.", "structure": {"cell": {"a": 14.662, "b": 8.336, "c": 7.022, "beta": 110.22}, "sites": [["Ba", "4i", 0.2767, 0, 0.841], ["Ce", "2a", 0, 0, 0], ["Ce", "4h", 0, 0.2581, 0.5], ["S", "4i", 0.1025, 0, 0.4099], ["S", "4i", 0.386, 0, 0.5283], ["S", "8j", 0.1092, 0.2199, 0.8964]], "relaxed_in": "r²SCAN+rVV10", "starting_structure": "a calculated one from the Alexandria database"}, "values": {"filled_shells": {"Ba 5p": {"electrons_per_atom": 6.0, "centre_eV": -11.64, "lower_mark_eV": -12.1, "upper_mark_eV": -10.3}, "Ce 5d": {"electrons_per_atom": 2.1, "centre_eV": null, "lower_mark_eV": null, "upper_mark_eV": -0.9}, "Ce 4f": {"electrons_per_atom": 1.0, "centre_eV": -0.57, "lower_mark_eV": -1.4, "upper_mark_eV": -0.2}, "S 3p": {"electrons_per_atom": 4.7, "centre_eV": -1.19, "lower_mark_eV": -2.2, "upper_mark_eV": -0.3}}, "shares_within_0.3_eV_of_the_valence_band_top_percent": {"S 3p": 80, "Ce 4f": 14, "Ce 5d": 2, "Ba 5d": 2, "the rest": 2}, "shares_within_0.3_eV_of_the_conduction_band_bottom_percent": {"Ce 4f": 97, "S 3p": 1, "Ce 5d": 1}, "shares_of_the_highest_filled_state_percent": {"S 3p": 78, "Ce 4f": 19, "Ce 5d": 1, "Ba 5d": 1, "the rest": 2}, "shares_of_the_lowest_empty_state_percent": {"Ce 4f": 99}}, "ground_state": {"method": "r²SCAN+rVV10", "program": "our DFT code", "energy_above_hull_meV_per_atom": 101, "magnetic_order": "none"}, "notes_on_the_results": {"notes": ["Part of Ce 5d lies far down, among the s bands, which pull its lower mark down to −10.9 eV, and can pull its centre too, which comes out at −2.87 eV, so neither is given as a value.", "The highest energy at which Ba 5p holds most of the states is −11.64 eV, and the next band begins 0.20 eV above that.", "The remaining notes are on the crystal's structure and ground state.", "Its Ce comes out tetravalent, with no moment, which is doubtful in a compound without N, O, F or Cl: in our tests Ce was trivalent in all 30 such compounds that had a gap and a measured structure, though most of their formulas ask for that. So the real crystal, if it exists, may have moments on Ce, and then a narrower gap or none, whatever the method's usual error."]}, "run_times": {"this_property": ["Our DFT code, r²SCAN+rVV10 single point with density of states, 2 runs (13 atoms, 4×4×4 k-mesh, 576-point k-mesh for the density of states): 34 to 35 s each on 16 vCPUs (AMD EPYC).", "Of these, the runs added for the analysis of the shells (methods run: r²SCAN+rVV10) used 9.3 vCPU-minutes.", "Of these, the runs added for the analysis of the band edges (methods run: r²SCAN+rVV10) used 9.1 vCPU-minutes.", "A calculation may also rest on runs that weren't added for it."]}}